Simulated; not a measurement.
{"material": "amorphous Tm₀.₈Ta₀.₂O₁.₇ on 4H-SiC", "family": "amorphous insulators on GaN and silicon carbide", "design": {"channel": "4H-SiC", "host": "Tm", "guest": "Ta", "share": 0.2, "nitrogen": 0}, "what": "one periodic stack of partly crystallised Tm₀.₈Ta₀.₂O₁.₇ and 4H-SiC(0001), with two interfaces", "formula": "Ta7Tm27C120H24O70Si120", "method": "Quenched from the melt with the learned potential PET-MAD, and partly relaxed in r²SCAN (our DFT code) with the channel's inner planes held. The barriers use this stack's line-up, HSE06 edges for the channel, and dielectric-dependent PBE0 edges for the vibrating glass. The channel is two mirrored halves, whose backs are capped with hydrogen and face each other across a gap.", "check_against_measurements": {"summary": "Barriers for holes were compared with 18 photoemission values from three groups, mostly of simple oxides on GaN. A change of insulator within one group's values was 0.63 eV off, against 1.03 eV for predicting no change, but among the metal oxides alone it was hardly better than predicting no change. Barriers for electrons failed the same check (1.6 eV off, no better than no change), and oxynitrides, the interface's own dipole and the other properties are unchecked.", "properties": {"barrier for holes": {"bar": "missed, with an error in a change of 0.63 eV, where 0.5 was allowed and predicting no change gives 1.03", "least_change_taken_as_resolved": "0.65 eV"}}, "failed": {"barrier for electrons": "an error in a change of 1.63 eV, against a bar of 0.50 and 1.60 for predicting no change"}}, "known_limit": "Against 12 measured cases on GaN and SiC, ten of this method's conduction edges were within about 0.8 eV, as often high as low. MgO's was about 3 eV too low, and that of an oxide of Al and Ti 1.5 eV too high. So a change in the barrier for electrons between insulators was no better than predicting none. Where our DFT code holds a lanthanide's 4f shell in the core, it uses pslibrary's PAW files with an added f projector. That projector was set by agreement with VASP, so a repeat in VASP isn't wholly independent.", "caveats": ["The learned potential treated Tm as Lu. DFT has Tm with its 4f shell in the core, so the edges leave out any 4f levels.", "By our own rule, a cell is partly crystallised if its cations' strongest Bragg peak is over half a perfect crystal's. Glassy ones have 0.15 to 0.4 of it, and some lie between.", "The hybrid's gaps of these glasses can miss those of real films by about 2 eV either way. Silica's is 9.9 eV against a measured 8.9 (Afanas'ev and Stesmans, 2000), and MgO's barriers on GaN are 2.3 eV for holes and 0.1 for electrons, against a measured 1.2 and 2.8 (Supardan and colleagues, 2019)."], "quench_ps": 14.1, "partly_crystallised": true, "strongest_bragg_peak_of_the_cations": 0.558, "barriers_ev": {"electrons": -0.072, "holes": 2.785}, "r2scan_gap_at_one_k_point_ev": 2.41, "largest_force_left_ev_angstrom": 0.323, "structure_from_learned_potential": {"lattice_angstrom": [[9.228, 5.328, 0.0], [-9.228, 5.328, 0.0], [0.0, 0.0, 44.208]], "sites_fractional": [["Si", 0.002, 0.5019, 0.6215], ["Si", 0.1674, 0.8375, 0.6194], ["Si", 0.0002, 0.0027, 0.6178], ["Si", 0.1599, 0.329, 0.6189], ["Si", 0.3393, 0.6678, 0.6202], ["Si", 0.329, 0.1654, 0.62], ["Si", 0.4965, 0.4947, 0.6225], ["Si", 0.6722, 0.8379, 0.621], ["Si", 0.4972, 0.0015, 0.6205], ["Si", 0.6649, 0.3343, 0.6209], ["Si", 0.8359, 0.67, 0.622], ["Si", 0.8265, 0.1697, 0.6193], ["C", 0.1698, 0.6684, 0.6071], ["C", 0.3322, 0.001, 0.6053], ["C", 0.166, 0.1677, 0.6044], ["C", 0.3321, 0.4982, 0.6067], ["C", 0.5024, 0.8352, 0.6064], ["C", 0.4988, 0.333, 0.6063], ["C", 0.6658, 0.6653, 0.6081], ["C", 0.8333, 0.0039, 0.6052], ["C", 0.6614, 0.168, 0.6054], ["C", 0.8345, 0.5019, 0.6073], ["C", 0.9989, 0.8336, 0.6054], ["C", 0.997, 0.3354, 0.6056], ["Si", 0.1673, 0.6668, 0.5635], ["Si", 0.3333, 0.0003, 0.5629], ["Si", 0.1668, 0.167, 0.5624], ["Si", 0.3335, 0.4998, 0.5634], ["Si", 0.5005, 0.8337, 0.5634], ["Si", 0.5, 0.3334, 0.5634], ["Si", 0.6663, 0.666, 0.5641], ["Si", 0.8329, 0.0006, 0.5628], ["Si", 0.6653, 0.1669, 0.563], ["Si", 0.8335, 0.5003, 0.5637], ["Si", 0.9994, 0.8329, 0.5629], ["Si", 0.9993, 0.3339, 0.563], ["C", 0.1667, 0.5, 0.5488], ["C", 0.3333, 0.8333, 0.5488], ["C", 0.1667, 1.0, 0.5488], ["C", 0.3333, 0.3333, 0.5488], ["C", 0.5, 0.6667, 0.5488], ["C", 0.5, 0.1667, 0.5488], ["C", 0.6667, 0.5, 0.5488], ["C", 0.8333, 0.8333, 0.5488], ["C", 0.6667, 1.0, 0.5488], ["C", 0.8333, 0.3333, 0.5488], ["C", 0.0, 0.6667, 0.5488], ["C", 0.0, 0.1667, 0.5488], ["Si", 0.1667, 0.5, 0.506], ["Si", 0.3333, 0.8333, 0.506], ["Si", 0.1667, 1.0, 0.506], ["Si", 0.3333, 0.3333, 0.506], ["Si", 0.5, 0.6667, 0.506], ["Si", 0.5, 0.1667, 0.506], ["Si", 0.6667, 0.5, 0.506], ["Si", 0.8333, 0.8333, 0.506], ["Si", 0.6667, 1.0, 0.506], ["Si", 0.8333, 0.3333, 0.506], ["Si", 0.0, 0.6667, 0.506], ["Si", 0.0, 0.1667, 0.506], ["C", 0.1667, 0.6667, 0.4917], ["C", 0.3333, 0.0, 0.4917], ["C", 0.1667, 0.1667, 0.4917], ["C", 0.3333, 0.5, 0.4917], ["C", 0.5, 0.8333, 0.4917], ["C", 0.5, 0.3333, 0.4917], ["C", 0.6667, 0.6667, 0.4917], ["C", 0.8333, 0.0, 0.4917], ["C", 0.6667, 0.1667, 0.4917], ["C", 0.8333, 0.5, 0.4917], ["C", 0.0, 0.8333, 0.4917], ["C", 0.0, 0.3333, 0.4917], ["Si", 0.1667, 0.6667, 0.449], ["Si", 0.3333, 0.0, 0.449], ["Si", 0.1667, 0.1667, 0.449], ["Si", 0.3333, 0.5, 0.449], ["Si", 0.5, 0.8333, 0.449], ["Si", 0.5, 0.3333, 0.449], ["Si", 0.6667, 0.6667, 0.449], ["Si", 0.8333, 0.0, 0.449], ["Si", 0.6667, 0.1667, 0.449], ["Si", 0.8333, 0.5, 0.449], ["Si", 0.0, 0.8333, 0.449], ["Si", 0.0, 0.3333, 0.449], ["C", 1.0, 0.5, 0.4349], ["C", 0.1667, 0.8333, 0.4349], ["C", 0.0, 0.0, 0.4349], ["C", 0.1667, 0.3333, 0.4349], ["C", 0.3333, 0.6667, 0.4349], ["C", 0.3333, 0.1667, 0.4349], ["C", 0.5, 0.5, 0.4349], ["C", 0.6667, 0.8333, 0.4349], ["C", 0.5, 1.0, 0.4349], ["C", 0.6667, 0.3333, 0.4349], ["C", 0.8333, 0.6667, 0.4349], ["C", 0.8333, 0.1667, 0.4349], ["Si", 1.0, 0.5, 0.3921], ["Si", 0.1667, 0.8333, 0.3921], ["Si", 0.0, 0.0, 0.3921], ["Si", 0.1667, 0.3333, 0.3921], ["Si", 0.3333, 0.6667, 0.3921], ["Si", 0.3333, 0.1667, 0.3921], ["Si", 0.5, 0.5, 0.3921], ["Si", 0.6667, 0.8333, 0.3921], ["Si", 0.5, 1.0, 0.3921], ["Si", 0.6667, 0.3333, 0.3921], ["Si", 0.8333, 0.6667, 0.3921], ["Si", 0.8333, 0.1667, 0.3921], ["C", 0.1667, 0.6667, 0.3778], ["C", 0.3333, 0.0, 0.3778], ["C", 0.1667, 0.1667, 0.3778], ["C", 0.3333, 0.5, 0.3778], ["C", 0.5, 0.8333, 0.3778], ["C", 0.5, 0.3333, 0.3778], ["C", 0.6667, 0.6667, 0.3778], ["C", 0.8333, 0.0, 0.3778], ["C", 0.6667, 0.1667, 0.3778], ["C", 0.8333, 0.5, 0.3778], ["C", 0.0, 0.8333, 0.3778], ["C", 0.0, 0.3333, 0.3778], ["H", 0.1667, 0.6667, 0.3536], ["H", 0.3333, 0.0, 0.3536], ["H", 0.1667, 0.1667, 0.3536], ["H", 0.3333, 0.5, 0.3536], ["H", 0.5, 0.8333, 0.3536], ["H", 0.5, 0.3333, 0.3536], ["H", 0.6667, 0.6667, 0.3536], ["H", 0.8333, 0.0, 0.3536], ["H", 0.6667, 0.1667, 0.3536], ["H", 0.8333, 0.5, 0.3536], ["H", 0.0, 0.8333, 0.3536], ["H", 0.0, 0.3333, 0.3536], ["Si", 0.9994, 0.5043, 0.9996], ["Si", 0.1733, 0.8406, 0.999], ["Si", 0.004, 0.0039, 0.9997], ["Si", 0.1654, 0.3351, 0.9998], ["Si", 0.3354, 0.6684, 0.9997], ["Si", 0.3353, 0.1709, 0.0004], ["Si", 0.5017, 0.5046, 0.9994], ["Si", 0.6713, 0.8368, 0.9993], ["Si", 0.5034, 0.0054, 0.9989], ["Si", 0.6708, 0.3388, 0.0001], ["Si", 0.8356, 0.6696, 0.0019], ["Si", 0.8365, 0.1694, 0.9997], ["C", 0.1691, 0.6708, 0.0133], ["C", 0.3376, 0.0046, 0.014], ["C", 0.169, 0.1699, 0.0143], ["C", 0.3341, 0.5026, 0.0143], ["C", 0.503, 0.8375, 0.0128], ["C", 0.5027, 0.3372, 0.0136], ["C", 0.6685, 0.6703, 0.0145], ["C", 0.836, 0.0022, 0.0142], ["C", 0.6679, 0.1698, 0.0137], ["C", 0.8346, 0.5028, 0.0151], ["C", 0.0049, 0.8366, 0.014], ["C", 0.0006, 0.3379, 0.0141], ["Si", 0.167, 0.6672, 0.0565], ["Si", 0.3341, 0.0006, 0.0568], ["Si", 0.1669, 0.1672, 0.0569], ["Si", 0.3333, 0.5004, 0.0567], ["Si", 0.5007, 0.8342, 0.0564], ["Si", 0.5004, 0.334, 0.0567], ["Si", 0.6667, 0.6674, 0.057], ["Si", 0.8337, 0.0002, 0.0567], ["Si", 0.6665, 0.167, 0.0566], ["Si", 0.8335, 0.5001, 0.0574], ["Si", 0.0012, 0.834, 0.0568], ["Si", 0.0001, 0.3343, 0.0567], ["C", 0.1667, 0.5, 0.0711], ["C", 0.3333, 0.8333, 0.0711], ["C", 0.1667, 1.0, 0.0711], ["C", 0.3333, 0.3333, 0.0711], ["C", 0.5, 0.6667, 0.0711], ["C", 0.5, 0.1667, 0.0711], ["C", 0.6667, 0.5, 0.0711], ["C", 0.8333, 0.8333, 0.0711], ["C", 0.6667, 1.0, 0.0711], ["C", 0.8333, 0.3333, 0.0711], ["C", 0.0, 0.6667, 0.0711], ["C", 0.0, 0.1667, 0.0711], ["Si", 0.1667, 0.5, 0.1139], ["Si", 0.3333, 0.8333, 0.1139], ["Si", 0.1667, 1.0, 0.1139], ["Si", 0.3333, 0.3333, 0.1139], ["Si", 0.5, 0.6667, 0.1139], ["Si", 0.5, 0.1667, 0.1139], ["Si", 0.6667, 0.5, 0.1139], ["Si", 0.8333, 0.8333, 0.1139], ["Si", 0.6667, 1.0, 0.1139], ["Si", 0.8333, 0.3333, 0.1139], ["Si", 0.0, 0.6667, 0.1139], ["Si", 0.0, 0.1667, 0.1139], ["C", 0.1667, 0.6667, 0.1282], ["C", 0.3333, 0.0, 0.1282], ["C", 0.1667, 0.1667, 0.1282], ["C", 0.3333, 0.5, 0.1282], ["C", 0.5, 0.8333, 0.1282], ["C", 0.5, 0.3333, 0.1282], ["C", 0.6667, 0.6667, 0.1282], ["C", 0.8333, 0.0, 0.1282], ["C", 0.6667, 0.1667, 0.1282], ["C", 0.8333, 0.5, 0.1282], ["C", 0.0, 0.8333, 0.1282], ["C", 0.0, 0.3333, 0.1282], ["Si", 0.1667, 0.6667, 0.1709], ["Si", 0.3333, 0.0, 0.1709], ["Si", 0.1667, 0.1667, 0.1709], ["Si", 0.3333, 0.5, 0.1709], ["Si", 0.5, 0.8333, 0.1709], ["Si", 0.5, 0.3333, 0.1709], ["Si", 0.6667, 0.6667, 0.1709], ["Si", 0.8333, 0.0, 0.1709], ["Si", 0.6667, 0.1667, 0.1709], ["Si", 0.8333, 0.5, 0.1709], ["Si", 0.0, 0.8333, 0.1709], ["Si", 0.0, 0.3333, 0.1709], ["C", 1.0, 0.5, 0.185], ["C", 0.1667, 0.8333, 0.185], ["C", 0.0, 0.0, 0.185], ["C", 0.1667, 0.3333, 0.185], ["C", 0.3333, 0.6667, 0.185], ["C", 0.3333, 0.1667, 0.185], ["C", 0.5, 0.5, 0.185], ["C", 0.6667, 0.8333, 0.185], ["C", 0.5, 1.0, 0.185], ["C", 0.6667, 0.3333, 0.185], ["C", 0.8333, 0.6667, 0.185], ["C", 0.8333, 0.1667, 0.185], ["Si", 1.0, 0.5, 0.2278], ["Si", 0.1667, 0.8333, 0.2278], ["Si", 0.0, 0.0, 0.2278], ["Si", 0.1667, 0.3333, 0.2278], ["Si", 0.3333, 0.6667, 0.2278], ["Si", 0.3333, 0.1667, 0.2278], ["Si", 0.5, 0.5, 0.2278], ["Si", 0.6667, 0.8333, 0.2278], ["Si", 0.5, 1.0, 0.2278], ["Si", 0.6667, 0.3333, 0.2278], ["Si", 0.8333, 0.6667, 0.2278], ["Si", 0.8333, 0.1667, 0.2278], ["C", 0.1667, 0.6667, 0.2421], ["C", 0.3333, 0.0, 0.2421], ["C", 0.1667, 0.1667, 0.2421], ["C", 0.3333, 0.5, 0.2421], ["C", 0.5, 0.8333, 0.2421], ["C", 0.5, 0.3333, 0.2421], ["C", 0.6667, 0.6667, 0.2421], ["C", 0.8333, 0.0, 0.2421], ["C", 0.6667, 0.1667, 0.2421], ["C", 0.8333, 0.5, 0.2421], ["C", 0.0, 0.8333, 0.2421], ["C", 0.0, 0.3333, 0.2421], ["H", 0.1667, 0.6667, 0.2663], ["H", 0.3333, 0.0, 0.2663], ["H", 0.1667, 0.1667, 0.2663], ["H", 0.3333, 0.5, 0.2663], ["H", 0.5, 0.8333, 0.2663], ["H", 0.5, 0.3333, 0.2663], ["H", 0.6667, 0.6667, 0.2663], ["H", 0.8333, 0.0, 0.2663], ["H", 0.6667, 0.1667, 0.2663], ["H", 0.8333, 0.5, 0.2663], ["H", 0.0, 0.8333, 0.2663], ["H", 0.0, 0.3333, 0.2663], ["O", 0.5136, 0.1691, 0.7285], ["Tm", 0.2941, 0.3686, 0.8054], ["Tm", 0.8576, 0.8443, 0.936], ["O", 0.5085, 0.1838, 0.9109], ["Tm", 0.8339, 0.5066, 0.6876], ["Ta", 0.5439, 0.5098, 0.7441], ["O", 0.6748, 0.8338, 0.9616], ["Ta", 0.6762, 0.17, 0.7394], ["O", 0.198, 0.8582, 0.9616], ["O", 0.1732, 0.6393, 0.7755], ["O", 0.9051, 0.9011, 0.8892], ["Tm", 0.0264, 0.8774, 0.6877], ["O", 0.3904, 0.9519, 0.7821], ["O", 0.8346, 0.3869, 0.909], ["O", 0.928, 0.4192, 0.8101], ["O", 0.139, 0.3125, 0.6558], ["O", 0.4848, 0.0731, 0.8351], ["O", 0.2246, 0.0242, 0.9002], ["O", 0.2211, 0.1349, 0.7868], ["O", 0.665, 0.343, 0.6586], ["Tm", 0.6774, 0.602, 0.811], ["O", 0.4986, 0.508, 0.9631], ["O", 0.3597, 0.8401, 0.7182], ["Tm", 0.3726, 0.5961, 0.8668], ["O", 0.6921, 0.0202, 0.7207], ["O", 0.5805, 0.8484, 0.7797], ["O", 0.4916, 0.9972, 0.6574], ["O", 0.3346, 0.3716, 0.8901], ["O", 0.6842, 0.0056, 0.9053], ["Ta", 0.8062, 0.5129, 0.9326], ["O", 0.9261, 0.9725, 0.7163], ["O", 0.3682, 0.2451, 0.8394], ["Ta", 0.5341, 0.9464, 0.8106], ["O", 0.3695, 0.3528, 0.7216], ["O", 0.6882, 0.3534, 0.9626], ["O", 0.8525, 0.6791, 0.6596], ["O", 0.111, 0.6979, 0.8469], ["O", 0.0307, 0.6934, 0.7141], ["Tm", 0.3071, 0.9199, 0.8627], ["Tm", 0.1941, 0.6967, 0.6843], ["Tm", 0.7315, 0.9104, 0.8697], ["O", 0.1648, 0.842, 0.6566], ["O", 0.5631, 0.7273, 0.8916], ["Tm", 0.391, 0.7085, 0.7517], ["O", 0.415, 0.7992, 0.8389], ["O", 0.6719, 0.5331, 0.9103], ["O", 0.1608, 0.3314, 0.9635], ["O", 0.6846, 0.1556, 0.7817], ["O", 0.8324, 0.1669, 0.9637], ["O", 0.8352, 0.3449, 0.7267], ["Tm", 0.1851, 0.1586, 0.8697], ["O", 0.7185, 0.6661, 0.7639], ["O", 0.0036, 0.0075, 0.6548], ["Tm", 0.5442, 0.4017, 0.8721], ["O", 0.1329, 0.9535, 0.8437], ["O", 0.0763, 0.2801, 0.715], ["Tm", 0.4329, 0.1717, 0.7982], ["O", 0.2033, 0.4856, 0.8314], ["Tm", 0.5126, 0.8229, 0.9292], ["Tm", 0.9437, 0.1332, 0.6813], ["O", 0.6512, 0.4692, 0.7156], ["Ta", 0.0264, 0.9642, 0.8083], ["Tm", 0.5391, 0.8706, 0.6847], ["Ta", 0.1065, 0.5744, 0.8156], ["Tm", 0.3239, 0.4531, 0.9348], ["O", 0.8137, 0.1772, 0.6557], ["O", 0.49, 0.5317, 0.8368], ["Tm", 0.475, 0.2728, 0.6879], ["O", 0.0957, 0.3168, 0.7774], ["O", 0.3373, 0.162, 0.963], ["Tm", 0.2953, 0.4481, 0.6868], ["O", 0.7505, 0.5385, 0.8485], ["O", 0.1921, 0.0134, 0.7216], ["O", 0.3358, 0.6686, 0.9622], ["O", 0.8446, 0.8229, 0.8281], ["O", 0.9214, 0.0235, 0.7791], ["O", 0.5034, 0.0116, 0.9603], ["O", 0.0052, 0.9966, 0.9632], ["Tm", 0.0565, 0.4295, 0.7432], ["O", 0.5378, 0.3937, 0.7815], ["Tm", 0.1202, 0.1447, 0.743], ["Tm", 0.9306, 0.7321, 0.8665], ["O", 0.3188, 0.1598, 0.6564], ["Tm", 0.7105, 0.1839, 0.9302], ["Tm", 0.9075, 0.1984, 0.8064], ["O", 0.261, 0.5814, 0.9069], ["Tm", 0.7533, 0.8679, 0.7473], ["O", 0.3459, 0.8715, 0.9094], ["O", 0.7189, 0.0261, 0.8304], ["O", 0.4766, 0.4711, 0.6596], ["O", 0.6867, 0.8532, 0.6577], ["O", 0.0493, 0.153, 0.8331], ["O", 0.5475, 0.6867, 0.7233], ["Ta", 0.3502, 0.0436, 0.9322], ["O", 0.9908, 0.5212, 0.9626], ["O", 0.9718, 0.6874, 0.9129], ["O", 0.0487, 0.8378, 0.7839], ["O", 0.3525, 0.6668, 0.6588], ["Tm", 0.2025, 0.861, 0.7484], ["O", 0.2323, 0.5632, 0.7172], ["Tm", 0.1568, 0.6698, 0.9326], ["O", 0.3978, 0.5279, 0.7712], ["O", 0.01, 0.5132, 0.6594], ["O", 0.832, 0.6659, 0.9646]]}, "structure_after_r2scan": {"lattice_angstrom": [[9.228, 5.328, 0.0], [-9.228, 5.328, 0.0], [0.0, 0.0, 44.208]], "sites_fractional": [["Si", 0.9941, 0.4949, 0.6193], ["Si", 0.1674, 0.8305, 0.6202], ["Si", 0.0004, 0.9993, 0.6187], ["Si", 0.1559, 0.3289, 0.6185], ["Si", 0.3368, 0.666, 0.6188], ["Si", 0.3263, 0.169, 0.6202], ["Si", 0.4948, 0.4968, 0.6218], ["Si", 0.6711, 0.838, 0.6213], ["Si", 0.4967, 0.0053, 0.6204], ["Si", 0.6605, 0.3307, 0.6195], ["Si", 0.8316, 0.6648, 0.6217], ["Si", 0.8272, 0.1685, 0.6197], ["C", 0.166, 0.6635, 0.6062], ["C", 0.3296, 0.0012, 0.6065], ["C", 0.1629, 0.166, 0.6047], ["C", 0.3298, 0.4972, 0.6057], ["C", 0.5018, 0.8376, 0.6068], ["C", 0.496, 0.3325, 0.6058], ["C", 0.6649, 0.6667, 0.6079], ["C", 0.834, 0.0023, 0.6059], ["C", 0.6617, 0.1664, 0.6052], ["C", 0.8291, 0.4988, 0.6062], ["C", 0.999, 0.8302, 0.6064], ["C", 0.9932, 0.3319, 0.6044], ["Si", 0.1664, 0.6657, 0.5631], ["Si", 0.3328, 0.0005, 0.5633], ["Si", 0.1662, 0.1664, 0.5626], ["Si", 0.3327, 0.4992, 0.5631], ["Si", 0.5009, 0.8347, 0.5634], ["Si", 0.4991, 0.3331, 0.5632], ["Si", 0.6664, 0.6665, 0.564], ["Si", 0.8335, 0.0005, 0.5631], ["Si", 0.6656, 0.1665, 0.5628], ["Si", 0.8323, 0.4997, 0.5632], ["Si", 0.9996, 0.8323, 0.5633], ["Si", 0.9986, 0.333, 0.5625], ["C", 0.1667, 0.5, 0.5488], ["C", 0.3333, 0.8333, 0.5488], ["C", 0.1667, 1.0, 0.5488], ["C", 0.3333, 0.3333, 0.5488], ["C", 0.5, 0.6667, 0.5488], ["C", 0.5, 0.1667, 0.5488], ["C", 0.6667, 0.5, 0.5488], ["C", 0.8333, 0.8333, 0.5488], ["C", 0.6667, 1.0, 0.5488], ["C", 0.8333, 0.3333, 0.5488], ["C", 0.0, 0.6667, 0.5488], ["C", 0.0, 0.1667, 0.5488], ["Si", 0.1667, 0.5, 0.506], ["Si", 0.3333, 0.8333, 0.506], ["Si", 0.1667, 1.0, 0.506], ["Si", 0.3333, 0.3333, 0.506], ["Si", 0.5, 0.6667, 0.506], ["Si", 0.5, 0.1667, 0.506], ["Si", 0.6667, 0.5, 0.506], ["Si", 0.8333, 0.8333, 0.506], ["Si", 0.6667, 1.0, 0.506], ["Si", 0.8333, 0.3333, 0.506], ["Si", 0.0, 0.6667, 0.506], ["Si", 0.0, 0.1667, 0.506], ["C", 0.1667, 0.6667, 0.4917], ["C", 0.3333, 0.0, 0.4917], ["C", 0.1667, 0.1667, 0.4917], ["C", 0.3333, 0.5, 0.4917], ["C", 0.5, 0.8333, 0.4917], ["C", 0.5, 0.3333, 0.4917], ["C", 0.6667, 0.6667, 0.4917], ["C", 0.8333, 0.0, 0.4917], ["C", 0.6667, 0.1667, 0.4917], ["C", 0.8333, 0.5, 0.4917], ["C", 0.0, 0.8333, 0.4917], ["C", 0.0, 0.3333, 0.4917], ["Si", 0.1667, 0.6667, 0.449], ["Si", 0.3333, 0.0, 0.449], ["Si", 0.1667, 0.1667, 0.449], ["Si", 0.3333, 0.5, 0.449], ["Si", 0.5, 0.8333, 0.449], ["Si", 0.5, 0.3333, 0.449], ["Si", 0.6667, 0.6667, 0.449], ["Si", 0.8333, 0.0, 0.449], ["Si", 0.6667, 0.1667, 0.449], ["Si", 0.8333, 0.5, 0.449], ["Si", 0.0, 0.8333, 0.449], ["Si", 0.0, 0.3333, 0.449], ["C", 1.0, 0.5, 0.4349], ["C", 0.1667, 0.8333, 0.4349], ["C", 0.0, 0.0, 0.4349], ["C", 0.1667, 0.3333, 0.4349], ["C", 0.3333, 0.6667, 0.4349], ["C", 0.3333, 0.1667, 0.4349], ["C", 0.5, 0.5, 0.4349], ["C", 0.6667, 0.8333, 0.4349], ["C", 0.5, 1.0, 0.4349], ["C", 0.6667, 0.3333, 0.4349], ["C", 0.8333, 0.6667, 0.4349], ["C", 0.8333, 0.1667, 0.4349], ["Si", 1.0, 0.5, 0.3921], ["Si", 0.1667, 0.8333, 0.3921], ["Si", 0.0, 0.0, 0.3921], ["Si", 0.1667, 0.3333, 0.3921], ["Si", 0.3333, 0.6667, 0.3921], ["Si", 0.3333, 0.1667, 0.3921], ["Si", 0.5, 0.5, 0.3921], ["Si", 0.6667, 0.8333, 0.3921], ["Si", 0.5, 1.0, 0.3921], ["Si", 0.6667, 0.3333, 0.3921], ["Si", 0.8333, 0.6667, 0.3921], ["Si", 0.8333, 0.1667, 0.3921], ["C", 0.1667, 0.6667, 0.3778], ["C", 0.3333, 0.0, 0.3778], ["C", 0.1667, 0.1667, 0.3778], ["C", 0.3333, 0.5, 0.3778], ["C", 0.5, 0.8333, 0.3778], ["C", 0.5, 0.3333, 0.3778], ["C", 0.6667, 0.6667, 0.3778], ["C", 0.8333, 0.0, 0.3778], ["C", 0.6667, 0.1667, 0.3778], ["C", 0.8333, 0.5, 0.3778], ["C", 0.0, 0.8333, 0.3778], ["C", 0.0, 0.3333, 0.3778], ["H", 0.1667, 0.6667, 0.3536], ["H", 0.3333, 0.0, 0.3536], ["H", 0.1667, 0.1667, 0.3536], ["H", 0.3333, 0.5, 0.3536], ["H", 0.5, 0.8333, 0.3536], ["H", 0.5, 0.3333, 0.3536], ["H", 0.6667, 0.6667, 0.3536], ["H", 0.8333, 0.0, 0.3536], ["H", 0.6667, 0.1667, 0.3536], ["H", 0.8333, 0.5, 0.3536], ["H", 0.0, 0.8333, 0.3536], ["H", 0.0, 0.3333, 0.3536], ["Si", 0.9986, 0.4988, 0.001], ["Si", 0.1726, 0.8346, 0.9989], ["Si", 0.0041, 0.0016, 0.9993], ["Si", 0.1649, 0.3345, 0.0003], ["Si", 0.3387, 0.6675, 0.001], ["Si", 0.3346, 0.166, 0.9991], ["Si", 0.5027, 0.5023, 0.9991], ["Si", 0.67, 0.8329, 0.0002], ["Si", 0.5042, 0.0011, 0.9997], ["Si", 0.6704, 0.3336, 0.0], ["Si", 0.8353, 0.6652, 0.0001], ["Si", 0.837, 0.166, 0.0003], ["C", 0.1689, 0.6668, 0.0136], ["C", 0.3367, 0.001, 0.0134], ["C", 0.1699, 0.1681, 0.0135], ["C", 0.3355, 0.4999, 0.0144], ["C", 0.5043, 0.8358, 0.0141], ["C", 0.5016, 0.333, 0.0127], ["C", 0.6694, 0.6665, 0.0141], ["C", 0.8366, 0.9991, 0.0143], ["C", 0.6685, 0.1667, 0.014], ["C", 0.8337, 0.4999, 0.0148], ["C", 0.0042, 0.833, 0.013], ["C", 0.0002, 0.3343, 0.0149], ["Si", 0.1668, 0.6666, 0.0567], ["Si", 0.3338, 0.0002, 0.0567], ["Si", 0.1673, 0.1668, 0.0566], ["Si", 0.3336, 0.4998, 0.0569], ["Si", 0.5011, 0.8342, 0.0569], ["Si", 0.4999, 0.3331, 0.0564], ["Si", 0.667, 0.6665, 0.0568], ["Si", 0.8339, 0.9996, 0.0568], ["Si", 0.6667, 0.1664, 0.0568], ["Si", 0.8331, 0.4998, 0.0572], ["Si", 0.0007, 0.8331, 0.0564], ["Si", 1.0, 0.3335, 0.0571], ["C", 0.1667, 0.5, 0.0711], ["C", 0.3333, 0.8333, 0.0711], ["C", 0.1667, 1.0, 0.0711], ["C", 0.3333, 0.3333, 0.0711], ["C", 0.5, 0.6667, 0.0711], ["C", 0.5, 0.1667, 0.0711], ["C", 0.6667, 0.5, 0.0711], ["C", 0.8333, 0.8333, 0.0711], ["C", 0.6667, 1.0, 0.0711], ["C", 0.8333, 0.3333, 0.0711], ["C", 0.0, 0.6667, 0.0711], ["C", 0.0, 0.1667, 0.0711], ["Si", 0.1667, 0.5, 0.1139], ["Si", 0.3333, 0.8333, 0.1139], ["Si", 0.1667, 1.0, 0.1139], ["Si", 0.3333, 0.3333, 0.1139], ["Si", 0.5, 0.6667, 0.1139], ["Si", 0.5, 0.1667, 0.1139], ["Si", 0.6667, 0.5, 0.1139], ["Si", 0.8333, 0.8333, 0.1139], ["Si", 0.6667, 1.0, 0.1139], ["Si", 0.8333, 0.3333, 0.1139], ["Si", 0.0, 0.6667, 0.1139], ["Si", 0.0, 0.1667, 0.1139], ["C", 0.1667, 0.6667, 0.1282], ["C", 0.3333, 0.0, 0.1282], ["C", 0.1667, 0.1667, 0.1282], ["C", 0.3333, 0.5, 0.1282], ["C", 0.5, 0.8333, 0.1282], ["C", 0.5, 0.3333, 0.1282], ["C", 0.6667, 0.6667, 0.1282], ["C", 0.8333, 0.0, 0.1282], ["C", 0.6667, 0.1667, 0.1282], ["C", 0.8333, 0.5, 0.1282], ["C", 0.0, 0.8333, 0.1282], ["C", 0.0, 0.3333, 0.1282], ["Si", 0.1667, 0.6667, 0.1709], ["Si", 0.3333, 0.0, 0.1709], ["Si", 0.1667, 0.1667, 0.1709], ["Si", 0.3333, 0.5, 0.1709], ["Si", 0.5, 0.8333, 0.1709], ["Si", 0.5, 0.3333, 0.1709], ["Si", 0.6667, 0.6667, 0.1709], ["Si", 0.8333, 0.0, 0.1709], ["Si", 0.6667, 0.1667, 0.1709], ["Si", 0.8333, 0.5, 0.1709], ["Si", 0.0, 0.8333, 0.1709], ["Si", 0.0, 0.3333, 0.1709], ["C", 1.0, 0.5, 0.185], ["C", 0.1667, 0.8333, 0.185], ["C", 0.0, 0.0, 0.185], ["C", 0.1667, 0.3333, 0.185], ["C", 0.3333, 0.6667, 0.185], ["C", 0.3333, 0.1667, 0.185], ["C", 0.5, 0.5, 0.185], ["C", 0.6667, 0.8333, 0.185], ["C", 0.5, 1.0, 0.185], ["C", 0.6667, 0.3333, 0.185], ["C", 0.8333, 0.6667, 0.185], ["C", 0.8333, 0.1667, 0.185], ["Si", 1.0, 0.5, 0.2278], ["Si", 0.1667, 0.8333, 0.2278], ["Si", 0.0, 0.0, 0.2278], ["Si", 0.1667, 0.3333, 0.2278], ["Si", 0.3333, 0.6667, 0.2278], ["Si", 0.3333, 0.1667, 0.2278], ["Si", 0.5, 0.5, 0.2278], ["Si", 0.6667, 0.8333, 0.2278], ["Si", 0.5, 1.0, 0.2278], ["Si", 0.6667, 0.3333, 0.2278], ["Si", 0.8333, 0.6667, 0.2278], ["Si", 0.8333, 0.1667, 0.2278], ["C", 0.1667, 0.6667, 0.2421], ["C", 0.3333, 0.0, 0.2421], ["C", 0.1667, 0.1667, 0.2421], ["C", 0.3333, 0.5, 0.2421], ["C", 0.5, 0.8333, 0.2421], ["C", 0.5, 0.3333, 0.2421], ["C", 0.6667, 0.6667, 0.2421], ["C", 0.8333, 0.0, 0.2421], ["C", 0.6667, 0.1667, 0.2421], ["C", 0.8333, 0.5, 0.2421], ["C", 0.0, 0.8333, 0.2421], ["C", 0.0, 0.3333, 0.2421], ["H", 0.1667, 0.6667, 0.2663], ["H", 0.3333, 0.0, 0.2663], ["H", 0.1667, 0.1667, 0.2663], ["H", 0.3333, 0.5, 0.2663], ["H", 0.5, 0.8333, 0.2663], ["H", 0.5, 0.3333, 0.2663], ["H", 0.6667, 0.6667, 0.2663], ["H", 0.8333, 0.0, 0.2663], ["H", 0.6667, 0.1667, 0.2663], ["H", 0.8333, 0.5, 0.2663], ["H", 0.0, 0.8333, 0.2663], ["H", 0.0, 0.3333, 0.2663], ["O", 0.5018, 0.0918, 0.7279], ["Tm", 0.284, 0.3121, 0.8046], ["Tm", 0.8517, 0.8438, 0.9366], ["O", 0.5088, 0.1547, 0.91], ["Tm", 0.8167, 0.4804, 0.6866], ["Ta", 0.5205, 0.436, 0.7437], ["O", 0.6694, 0.8247, 0.9629], ["Ta", 0.6707, 0.1145, 0.741], ["O", 0.1993, 0.8443, 0.961], ["O", 0.1627, 0.5746, 0.7757], ["O", 0.9165, 0.853, 0.8903], ["Tm", 0.0237, 0.8437, 0.6863], ["O", 0.3664, 0.8904, 0.7824], ["O", 0.8293, 0.3452, 0.9106], ["O", 0.9194, 0.3586, 0.8095], ["O", 0.1304, 0.3143, 0.6547], ["O", 0.4552, 0.9953, 0.8369], ["O", 0.2253, 0.9814, 0.9002], ["O", 0.1922, 0.0691, 0.7895], ["O", 0.6528, 0.3259, 0.6569], ["Tm", 0.6627, 0.5254, 0.8106], ["O", 0.5004, 0.5043, 0.9622], ["O", 0.3397, 0.7798, 0.7173], ["Tm", 0.3721, 0.5368, 0.866], ["O", 0.6864, 0.968, 0.7202], ["O", 0.5543, 0.7824, 0.7781], ["O", 0.4916, 0.0155, 0.6585], ["O", 0.3288, 0.3178, 0.8892], ["O", 0.7145, 0.9621, 0.9085], ["Ta", 0.8218, 0.4871, 0.9334], ["O", 0.9076, 0.9092, 0.7174], ["O", 0.3535, 0.1874, 0.8405], ["Ta", 0.5007, 0.8696, 0.8102], ["O", 0.355, 0.2751, 0.7215], ["O", 0.6866, 0.3404, 0.9625], ["O", 0.8431, 0.6607, 0.6595], ["O", 0.0796, 0.6284, 0.8471], ["O", 0.016, 0.651, 0.7123], ["Tm", 0.2763, 0.8452, 0.8638], ["Tm", 0.1711, 0.6318, 0.6829], ["Tm", 0.7557, 0.8781, 0.8676], ["O", 0.1713, 0.8173, 0.6573], ["O", 0.5702, 0.6955, 0.8853], ["Tm", 0.3725, 0.6398, 0.7484], ["O", 0.367, 0.7149, 0.8356], ["O", 0.7028, 0.5144, 0.9053], ["O", 0.1564, 0.3363, 0.9638], ["O", 0.6674, 0.0919, 0.783], ["O", 0.837, 0.1627, 0.9643], ["O", 0.826, 0.2901, 0.7281], ["Tm", 0.1634, 0.0932, 0.8693], ["O", 0.6986, 0.593, 0.7641], ["O", 0.0028, 0.9924, 0.656], ["Tm", 0.5347, 0.3233, 0.8748], ["O", 0.1269, 0.9011, 0.8426], ["O", 0.0536, 0.2095, 0.7147], ["Tm", 0.4042, 0.101, 0.8008], ["O", 0.1839, 0.4139, 0.8335], ["Tm", 0.5097, 0.7668, 0.9266], ["Tm", 0.8915, 0.0674, 0.6831], ["O", 0.6298, 0.3936, 0.7157], ["Ta", 0.0028, 0.8924, 0.809], ["Tm", 0.5134, 0.8584, 0.6825], ["Ta", 0.0968, 0.5126, 0.8166], ["Tm", 0.322, 0.3836, 0.9354], ["O", 0.8153, 0.1705, 0.6562], ["O", 0.4738, 0.4753, 0.833], ["Tm", 0.4718, 0.1931, 0.6874], ["O", 0.0705, 0.2427, 0.778], ["O", 0.3339, 0.1538, 0.9604], ["Tm", 0.2921, 0.3756, 0.6856], ["O", 0.7236, 0.4468, 0.8476], ["O", 0.1818, 0.9593, 0.7223], ["O", 0.3486, 0.6769, 0.9643], ["O", 0.8268, 0.7452, 0.8305], ["O", 0.8951, 0.9506, 0.7805], ["O", 0.505, 0.0058, 0.961], ["O", 0.0079, 0.997, 0.9626], ["Tm", 0.0462, 0.3652, 0.743], ["O", 0.5063, 0.3213, 0.7823], ["Tm", 0.0969, 0.0796, 0.7439], ["Tm", 0.8902, 0.6442, 0.8699], ["O", 0.315, 0.1768, 0.6574], ["Tm", 0.7028, 0.1391, 0.93], ["Tm", 0.8812, 0.1296, 0.8068], ["O", 0.297, 0.5517, 0.9112], ["Tm", 0.7319, 0.7945, 0.7471], ["O", 0.3549, 0.84, 0.9112], ["O", 0.6853, 0.9522, 0.8296], ["O", 0.4779, 0.4837, 0.6582], ["O", 0.6851, 0.8591, 0.6585], ["O", 0.9901, 0.0606, 0.8384], ["O", 0.5318, 0.6103, 0.7238], ["Ta", 0.3477, 0.0124, 0.9334], ["O", 0.9892, 0.5074, 0.9636], ["O", 0.9952, 0.6382, 0.9114], ["O", 0.0237, 0.7687, 0.7837], ["O", 0.354, 0.6743, 0.6564], ["Tm", 0.1813, 0.7979, 0.7477], ["O", 0.2152, 0.4975, 0.7138], ["Tm", 0.1729, 0.635, 0.9349], ["O", 0.3629, 0.4505, 0.7674], ["O", 0.9855, 0.4901, 0.6567], ["O", 0.8341, 0.6586, 0.9623]]}, "definitions": "The barrier for holes is the channel's valence edge less the insulator's, and that for electrons is the insulator's conduction edge less the channel's. By our own rule, the glass's valence edge passes over one filled level for every 20 anions, which in oxides usually puts it 0.2 to 0.7 eV under the highest, and with nitrogen can put it further. Its conduction edge passes over up to as many empty levels that are spread over fewer than ten atoms.", "run_times": ["r²SCAN and HSE06 on the channel's crystal in our DFT code (8 atoms): 8 s on 16 vCPUs (Intel Xeon).", "melt, quench and vibrations of the glass with PET-MAD, 6 runs (97 atoms): 732 to 1,465 s each on 4 vCPUs (AMD EPYC, Intel Xeon).", "r²SCAN relaxation of the glass in our DFT code, 6 runs (97 atoms): 130 to 481 s each on 16 vCPUs (AMD EPYC, Intel Xeon).", "levels of the glass in our DFT code, once with HSE06 and twice with dielectric-dependent PBE0, 6 runs (97 atoms): 181 to 296 s each on 16 vCPUs (AMD EPYC).", "melt and quench of the insulator on the channel with PET-MAD, 10 runs (272 atoms): 606 to 1,728 s each on 16 vCPUs (AMD EPYC, Intel Xeon).", "r²SCAN relaxation of the stack in our DFT code, 10 runs (368 atoms): 291 to 757 s each on 16 vCPUs (Intel Xeon)."]}